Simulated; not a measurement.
{"formula": "NaLa2CuS4", "space_group": "Cmcm", "property": "effective masses", "method": {"name": "r²SCAN+rVV10 without spin–orbit coupling or phonons, as the bare bands' conductivity masses, averaged over each edge's carriers at 300 K", "program": "The DFT code and BoltzTraP2 26.3.1", "known_error": "In our tests against HSE06 with spin–orbit coupling, r²SCAN's mean masses were 8% off for the electrons of 12 semiconductors and 13% off for the holes of nine, which were mostly too light."}, "notes": ["A carrier's mass is the harmonic mean over directions.", "The distance to the next band is the least at one k-point, among the states within 0.1 eV of the edge.", "Values are capped at 50 mₑ. A heavier mass is only rough, and the interpolation's noise can make it far too light.", "Coordinates of k are in the reciprocal axes of the conventional cell.", "The remaining notes are on the crystal's structure and ground state.", "r²SCAN+rVV10 puts Cu's and Ag's filled d levels too high, so such a compound's gap is typically 0.6 to 1.1 eV too narrow, and can close."], "values": {"electron_mass_mₑ": 0.83, "electron_masses_by_direction_mₑ": {"along a": 0.43, "along b": 0.94, "along c": 3.8}, "electron_density_of_states_mass_mₑ": 1.1, "effective_density_of_conduction_states_at_300_K_per_cm3": 3.1e+19, "conduction_bottom_at": "zone-boundary point k = (0, 1, 0)", "distance_to_the_next_conduction_band_eV": 0.0, "hole_mass_mₑ": 1.4, "hole_masses_by_direction_mₑ": {"along a": 0.58, "along c": 2.8, "along b": "over 50"}, "hole_density_of_states_mass_mₑ": 3.2, "effective_density_of_valence_states_at_300_K_per_cm3": 1.4e+20, "valence_top_at": "Γ", "distance_to_the_next_valence_band_eV": 0.0}, "structure": {"cell": {"a": 4.091, "b": 13.617, "c": 14.081}, "sites": [["Na", "4c", 0, 0.1082, 0.25], ["La", "8f", 0, 0.365, 0.0643], ["Cu", "4c", 0, 0.84, 0.25], ["S", "4a", 0, 0, 0], ["S", "4c", 0, 0.4388, 0.25], ["S", "8f", 0, 0.2682, 0.6217]], "relaxed_in": "r²SCAN+rVV10", "starting_structure": "a calculated one, made by putting other elements into a structure from the Materials Project or the Crystallography Open Database and relaxing it with the learned potential PET-OMat"}, "ground_state": {"method": "r²SCAN+rVV10", "program": "dft", "energy_above_hull_meV_per_atom": 66, "magnetic_order": "none"}, "notes_on_the_results": {"notes": ["Holes, whose edge lies at Γ: 0.58 mₑ along a, 2.79 along c and 53 along b, with a harmonic mean of 1.43. Their density-of-states mass, with all bands and valleys, is 3.17 mₑ. At the edge's own wavevector, the next band lies 0.08 eV lower. Among the states within 0.1 eV of the edge, that vertical distance falls to zero."]}, "run_times": {"this_property": ["r²SCAN+rVV10 single point with band energies, 6 runs (16 atoms, 24 k-points): from 10 s (bands at 19 k-points) to 49 s (bands at 320 k-points) on 16 vCPUs, summing to 2.5 min.", "r²SCAN+rVV10 single point with band energies (16 atoms, 24 k-points, bands at 1 k-point): 18 s on 4 vCPUs (Intel Xeon).", "BoltzTraP2, band interpolation and Boltzmann transport (16 atoms, 7 bands, 452 irreducible k-points): 15 s on 4 vCPUs (Intel Xeon).", "Together these used 43 vCPU-minutes."]}}